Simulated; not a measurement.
{"material": "amorphous SiO₂/largely crystalline HfO₂ with an oxide layer of 75% Ge and 25% Dy", "family": "dipole layers between amorphous silica and largely crystalline hafnia", "design": {"dopant": "Dy", "codopant": "Ge", "share": 75}, "added_cations_1e14_per_cm2": {"Dy": 1.81, "Ge": 5.44}, "method": "Learned potentials made this structure. NEP89 quenched the two films, and PET-MAD relaxed them, and then, with every mass set to 25 u, melted the middle of the stack at 5000 K, held it at 3200 K for 4.5 ps, cooled it to 1400 K in 9 ps and then to 100 K, and relaxed it. r²SCAN in our DFT code at 500 eV (PAW, Γ point, dipole correction) then relaxed it for up to 12 steps, towards 0.12 eV/Å. Atoms tagged 0 stayed where the potentials put them, and those tagged 2 moved as one body. The undoped stacks' and crystalline oxides' values were calculated beforehand in our DFT code, with the same PAW files. A threshold shift is the vacuum step of a blank, which is the same stack with a layer of HfO₂, less this stack's. The learned potential is poor for open 4f shells, so it melted Y in place of Dy, and only the DFT relaxation tells the two apart. There Dy is trivalent, with its 4f electrons held in the core, so their levels are left out of the gap.", "check_against_measurements": "This method missed its check: for six elements, differences between mean shifts were 0.32 V off, where 0.25 was allowed and predicting no change gives 0.44. That supports a large change's direction, and not its size. The other quantities are unchecked. Measured with Dy alone, in other stacks: about −0.25 V from a 1 nm cap, of which an unknown share reached the interface (Van Elshocht et al., Journal of Vacuum Science and Technology B 27, 209, 2009). No measured shift was compared for Ge.", "limits": "There is no silicon channel, gate metal or fixed charge, and the layer was put at the interface by hand. The potentials have no explicit long-range electrostatics. PET-MAD's energies favour large dipoles more than r²SCAN's do, so it probably exaggerates differences between layers. The slab's free faces can set its gap. The melt's height is fixed by an assumed volume for each oxide, which the added thickness mostly repeats.", "note": "This is one small glass. Its step scatters from glass to glass by 0.6 to 1.2 V, depending on the layer, so only the mean of many is a prediction. A state's shares are as our DFT code divides it among the atoms, and another division would give other shares.", "caution": "Some of these results are doubtful; see the notes after them.", "zero_of_the_shifts": "The blank only adds HfO₂ to HfO₂, which should shift nothing, yet its vacuum step lies 0.26 ± 0.05 V from that of the stack with no layer, for an unknown cause. So the zero of these shifts is unsure by about that much, and those from the blank were mostly more negative than the measured ones. This layer's mean shift is negative from the blank and positive from the stack with no layer, so the calculation doesn't show which way it moves a threshold.", "threshold_shift_of_all_cells_V": {"mean": -0.14, "standard_error": 0.072, "cells": 127, "mean_from_the_stack_with_no_layer": 0.128}, "r2SCAN": {"vacuum_step_hafnia_less_silica_eV": -1.208, "slab_gap_eV": 4.05, "highest_filled_state_shares": {"O": 0.95, "Si": 0.0, "Hf": 0.04, "Ge": 0.0, "Dy": 0.01}, "lowest_empty_state_shares": {"O": 0.5, "Si": 0.01, "Hf": 0.4, "Ge": 0.08, "Dy": 0.01}, "threshold_shift_V": -0.469, "largest_force_left_eV_per_angstrom": 0.119, "dopants": {"Dy": {"effective_coordination_number": 5.21, "oxygen_bond_angstrom": 2.225, "share_of_its_oxygens_on_Si": 0.36, "share_of_its_oxygens_on_Hf": 0.36}, "Ge": {"effective_coordination_number": 4.25, "oxygen_bond_angstrom": 1.781, "share_of_its_oxygens_on_Si": 0.35, "share_of_its_oxygens_on_Hf": 0.57}}, "Si_O_Si_bridges": 41, "oxygens_on_one_Si": 14, "O_O_bonds": 0}, "structure_from_the_learned_potentials": {"cell_angstrom": [10.5, 10.5, 29.0], "elements": "O O O O Si O O Si Si Si O O Si O O O O Si Si O O O O O Si Si O Si O O O O O Si Si Si O Si Si Si Si O O O O O O Si O O O O O O O O O O Si Si Si O O Si O O Si O O O Si O O O Hf O O Hf O O O Hf O O Hf O Hf Hf O O O O Hf Hf Hf O O O Hf Hf O O O O O O O Hf Hf Hf Hf O O Hf Hf O O O O Hf O O Hf Hf O Hf O Hf O O O Hf O O O O O O Hf O O O O O Ge Ge O O O Dy Ge O O O O O Ge O O Dy O Ge O O Ge O O", "tags": "01001011111001110110111010011010100000000111001001101010000100000110111021211212122221222112111221122222221111111222111112112112121212122222121111111111111111111111111", "positions_angstrom": [[6.782, 2.084, 7.39], [6.926, 7.875, 10.385], [2.41, 1.189, 8.188], [6.141, 0.869, 5.151], [10.017, 6.624, 11.835], [6.708, 7.78, 6.419], [0.41, 8.254, 15.575], [10.283, 1.947, 10.825], [9.891, 4.866, 9.611], [1.226, 0.502, 17.611], [0.645, 7.243, 12.799], [4.824, 8.987, 5.271], [7.979, 6.825, 6.837], [5.07, 2.619, 11.867], [4.593, 5.965, 9.998], [9.402, 7.749, 10.819], [10.348, 5.186, 8.072], [2.345, 0.526, 9.653], [8.283, 7.219, 9.746], [9.706, 1.882, 7.793], [1.234, 1.325, 10.504], [6.449, 8.899, 13.037], [8.402, 5.574, 9.806], [5.014, 4.557, 7.587], [4.738, 2.1, 10.365], [10.426, 5.354, 6.457], [1.465, 5.712, 6.005], [4.817, 2.591, 15.943], [2.074, 9.45, 9.283], [2.702, 5.34, 8.283], [0.247, 5.567, 10.826], [10.083, 3.88, 5.9], [9.972, 3.32, 10.01], [9.359, 0.531, 8.627], [7.016, 2.098, 5.777], [4.957, 0.007, 5.879], [5.346, 5.989, 5.329], [6.513, 0.741, 8.247], [1.21, 9.049, 7.911], [5.143, 7.518, 5.939], [9.977, 2.309, 6.246], [4.446, 8.21, 11.349], [10.104, 2.151, 12.383], [7.715, 4.083, 18.23], [9.336, 6.486, 5.961], [7.905, 10.429, 8.266], [3.7, 0.855, 10.447], [2.366, 6.455, 7.156], [0.948, 1.643, 5.911], [4.108, 3.416, 9.626], [6.026, 1.374, 9.664], [7.331, 5.355, 7.026], [1.32, 4.873, 14.321], [8.602, 1.874, 5.437], [9.279, 3.594, 14.395], [1.222, 7.476, 7.701], [6.362, 3.542, 5.377], [3.753, 7.246, 6.802], [2.174, 0.802, 6.591], [4.282, 6.554, 11.462], [5.979, 4.816, 6.307], [10.334, 9.829, 8.186], [5.356, 10.391, 7.476], [4.13, 4.898, 8.904], [1.809, 9.721, 6.563], [3.026, 5.915, 12.202], [6.149, 2.591, 13.064], [3.577, 0.885, 5.771], [9.275, 0.85, 10.194], [5.671, 6.51, 12.389], [6.066, 8.028, 11.755], [8.545, 7.534, 8.157], [7.749, 5.578, 22.023], [9.506, 1.51, 20.191], [2.497, 6.697, 22.32], [0.716, 2.026, 14.993], [7.945, 5.166, 15.662], [9.499, 1.446, 22.321], [9.507, 6.915, 20.199], [7.747, 8.104, 21.831], [5.211, 9.946, 15.503], [4.247, 4.114, 23.42], [4.239, 2.857, 21.837], [5.998, 8.07, 23.783], [2.497, 1.448, 22.321], [7.838, 6.566, 18.18], [5.999, 6.696, 22.315], [4.246, 9.363, 23.418], [2.5, 5.263, 23.849], [10.107, 4.053, 17.032], [4.234, 10.072, 18.792], [0.744, 8.104, 21.833], [7.7, 7.931, 19.662], [1.425, 3.644, 15.872], [4.286, 1.674, 19.331], [6.0, 5.262, 23.843], [0.745, 2.854, 21.838], [6.089, 1.717, 20.153], [7.911, 2.641, 19.709], [5.998, 1.446, 22.319], [9.498, 2.819, 23.791], [2.495, 8.07, 23.789], [5.997, 0.01, 23.846], [2.498, 0.012, 23.847], [4.247, 0.331, 22.027], [7.747, 2.854, 21.835], [8.028, 1.478, 17.932], [9.619, 5.396, 18.585], [3.016, 5.126, 18.777], [0.69, 2.649, 19.753], [1.924, 7.503, 16.677], [9.225, 9.277, 19.03], [5.924, 7.243, 20.228], [0.747, 9.359, 23.418], [7.748, 9.358, 23.416], [9.498, 0.009, 23.848], [8.228, 9.449, 16.179], [2.745, 7.275, 14.67], [3.941, 8.26, 16.824], [6.317, 5.552, 17.159], [0.254, 7.036, 18.016], [7.748, 0.329, 22.029], [4.194, 7.963, 19.352], [8.34, 3.238, 16.405], [9.497, 8.067, 23.786], [0.526, 8.406, 19.551], [2.495, 1.745, 20.238], [7.749, 4.112, 23.416], [1.18, 4.51, 19.243], [9.497, 5.261, 23.845], [2.272, 8.249, 18.555], [0.748, 4.111, 23.422], [1.053, 10.352, 19.074], [5.997, 2.822, 23.787], [2.38, 10.379, 16.64], [0.748, 0.328, 22.028], [0.75, 5.576, 22.029], [2.496, 2.821, 23.793], [9.5, 6.695, 22.316], [4.239, 8.106, 21.833], [6.819, 9.386, 18.543], [4.247, 5.58, 22.028], [6.026, 3.564, 16.449], [2.834, 6.617, 20.195], [4.143, 10.072, 16.941], [1.902, 6.272, 13.519], [4.709, 6.248, 18.273], [3.375, 3.242, 15.769], [6.701, 4.103, 13.299], [7.03, 0.069, 14.382], [9.91, 9.622, 15.503], [1.354, 2.119, 17.793], [4.132, 3.539, 18.784], [8.806, 6.016, 12.79], [5.412, 2.027, 14.491], [5.795, 6.483, 15.616], [8.152, 4.857, 13.911], [9.444, 3.981, 20.001], [8.376, 1.574, 15.313], [4.828, 7.931, 14.63], [4.662, 1.409, 17.138], [8.226, 10.209, 17.838], [9.62, 10.397, 13.958], [10.292, 0.182, 16.873], [9.75, 1.793, 14.045], [2.245, 5.519, 16.944], [7.27, 1.492, 12.815]]}, "structure_after_r2SCAN": {"cell_angstrom": [10.5, 10.5, 29.0], "elements": "O O O O Si O O Si Si Si O O Si O O O O Si Si O O O O O Si Si O Si O O O O O Si Si Si O Si Si Si Si O O O O O O Si O O O O O O O O O O Si Si Si O O Si O O Si O O O Si O O O Hf O O Hf O O O Hf O O Hf O Hf Hf O O O O Hf Hf Hf O O O Hf Hf O O O O O O O Hf Hf Hf Hf O O Hf Hf O O O O Hf O O Hf Hf O Hf O Hf O O O Hf O O O O O O Hf O O O O O Ge Ge O O O Dy Ge O O O O O Ge O O Dy O Ge O O Ge O O", "tags": "01001011111001110110111010011010100000000111001001101010000100000110111021211212122221222112111221122222221111111222111112112112121212122222121111111111111111111111111", "positions_angstrom": [[6.782, 2.084, 7.39], [7.086, 8.015, 10.306], [2.41, 1.189, 8.188], [6.141, 0.869, 5.151], [10.233, 6.742, 11.739], [6.708, 7.78, 6.419], [0.958, 8.474, 15.362], [10.335, 1.983, 10.761], [9.936, 4.891, 9.613], [1.783, 0.727, 17.455], [0.9, 7.365, 12.65], [4.824, 8.987, 5.271], [7.979, 6.825, 6.837], [5.257, 2.691, 11.848], [4.758, 6.023, 9.857], [9.598, 7.828, 10.697], [10.348, 5.186, 8.072], [2.393, 0.522, 9.649], [8.401, 7.265, 9.738], [9.706, 1.882, 7.793], [1.256, 1.304, 10.463], [6.608, 9.16, 12.822], [8.473, 5.627, 9.867], [5.014, 4.557, 7.587], [4.785, 2.138, 10.393], [10.426, 5.354, 6.457], [1.465, 5.712, 6.005], [5.314, 2.809, 15.85], [2.108, 9.448, 9.269], [2.702, 5.34, 8.283], [0.362, 5.586, 10.777], [10.083, 3.88, 5.9], [9.996, 3.339, 9.944], [9.359, 0.531, 8.627], [7.016, 2.098, 5.777], [4.957, 0.007, 5.879], [5.346, 5.989, 5.329], [6.513, 0.741, 8.247], [1.21, 9.049, 7.911], [5.143, 7.518, 5.939], [9.977, 2.309, 6.246], [4.584, 8.355, 11.091], [10.286, 2.342, 12.292], [8.234, 4.307, 18.126], [9.336, 6.486, 5.961], [7.905, 10.429, 8.266], [3.721, 0.906, 10.482], [2.366, 6.455, 7.156], [0.948, 1.643, 5.911], [4.114, 3.448, 9.674], [6.032, 1.378, 9.66], [7.331, 5.355, 7.026], [1.651, 5.039, 14.218], [8.602, 1.874, 5.437], [9.611, 3.792, 14.271], [1.222, 7.476, 7.701], [6.362, 3.542, 5.377], [3.753, 7.246, 6.802], [2.174, 0.802, 6.591], [4.44, 6.706, 11.278], [5.979, 4.816, 6.307], [10.334, 9.829, 8.186], [5.356, 10.391, 7.476], [4.13, 4.898, 8.904], [1.809, 9.721, 6.563], [3.169, 6.009, 11.93], [6.452, 2.735, 12.944], [3.577, 0.885, 5.771], [9.295, 0.876, 10.194], [5.775, 6.741, 12.287], [6.171, 8.242, 11.6], [8.545, 7.534, 8.157], [8.404, 5.791, 21.886], [10.156, 1.738, 20.053], [3.152, 6.91, 22.182], [1.141, 2.264, 14.851], [8.384, 5.384, 15.562], [10.154, 1.658, 22.184], [10.142, 7.123, 20.05], [8.402, 8.317, 21.694], [5.835, 10.126, 15.441], [4.902, 4.326, 23.282], [4.894, 3.07, 21.699], [6.652, 8.283, 23.645], [3.152, 1.661, 22.184], [8.415, 6.8, 18.035], [6.654, 6.909, 22.177], [4.901, 9.575, 23.28], [3.155, 5.476, 23.712], [10.596, 4.283, 16.871], [4.825, 10.218, 18.626], [1.399, 8.316, 21.696], [8.342, 8.158, 19.527], [1.912, 3.838, 15.762], [4.904, 1.919, 19.166], [6.655, 5.474, 23.706], [1.4, 3.067, 21.701], [6.703, 1.941, 20.01], [8.53, 2.853, 19.575], [6.653, 1.659, 22.182], [10.153, 3.031, 23.654], [3.15, 8.283, 23.652], [6.652, 0.223, 23.709], [3.153, 0.225, 23.71], [4.902, 0.544, 21.89], [8.402, 3.067, 21.698], [8.653, 1.701, 17.811], [10.167, 5.619, 18.419], [3.605, 5.413, 18.598], [1.312, 2.92, 19.628], [2.438, 7.638, 16.445], [9.882, 9.457, 18.854], [6.576, 7.43, 20.106], [1.402, 9.572, 23.281], [8.403, 9.571, 23.279], [10.153, 0.222, 23.711], [8.779, 9.628, 16.067], [3.175, 7.34, 14.405], [4.253, 8.542, 16.371], [6.852, 5.828, 17.034], [0.813, 7.237, 17.819], [8.403, 0.542, 21.892], [4.8, 8.199, 19.416], [8.804, 3.439, 16.294], [10.152, 8.28, 23.648], [1.185, 8.564, 19.358], [3.122, 1.947, 20.076], [8.404, 4.325, 23.279], [1.787, 4.767, 19.076], [10.152, 5.474, 23.708], [2.931, 8.316, 18.356], [1.403, 4.323, 23.285], [1.717, 10.48, 18.879], [6.651, 3.034, 23.65], [2.967, 10.763, 16.458], [1.403, 0.54, 21.891], [1.405, 5.789, 21.892], [3.151, 3.034, 23.656], [10.154, 6.908, 22.179], [4.894, 8.319, 21.696], [7.463, 9.654, 18.497], [4.902, 5.793, 21.891], [6.508, 3.816, 16.323], [3.421, 6.832, 20.121], [4.668, 10.27, 16.783], [2.19, 6.406, 13.335], [5.245, 6.63, 18.135], [3.856, 3.416, 15.648], [7.004, 4.263, 13.159], [7.512, 0.218, 14.194], [10.43, 9.814, 15.356], [1.82, 2.348, 17.666], [4.705, 3.811, 18.65], [9.017, 6.247, 12.738], [5.858, 2.184, 14.421], [6.318, 6.788, 15.511], [8.442, 5.02, 13.816], [10.058, 4.204, 19.839], [8.788, 1.756, 15.201], [5.233, 8.129, 14.452], [5.22, 1.639, 17.047], [8.855, 10.425, 17.704], [10.074, 10.602, 13.833], [10.846, 0.376, 16.723], [10.156, 2.0, 13.968], [2.822, 5.672, 16.76], [7.566, 1.656, 12.631]]}, "notes_on_the_results": {"known_limit": "Where our DFT code holds a lanthanide's 4f shell in the core, it uses pslibrary's PAW files with an added f projector. That projector was set by agreement with VASP, so a repeat in VASP isn't wholly independent. "}, "run_times": ["melt and quench of 2 cells with the learned potential PET-MAD, 64 runs (167 atoms): 2,056 to 4,812 s each on 4 vCPUs (AMD EPYC, Intel Xeon).", "r²SCAN relaxation in our DFT code, 127 runs (167 atoms): 103 to 2,742 s each on 16 vCPUs (AMD EPYC, Intel Xeon).", "HSE06 single point in our DFT code, 4 runs (167 atoms): 572 to 2,752 s each on 16 vCPUs (AMD EPYC, Intel Xeon)."]}